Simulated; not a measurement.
{"material": "amorphous Ge₅₀Ga₁₆S₃₄", "family": "infrared chalcogenide glasses", "design": {"base": "Ge", "second": "S", "second_percent": 34, "third": "Ga", "third_percent": 16, "fourth": null, "fourth_percent": 0}, "nominal_atomic_percent": {"Ga": 16.0, "Ge": 50.0, "S": 34.0}, "method": "A learned potential (a NEP) cooled 6 melts of about 100 atoms (starting temperature 1200 K) at 0.7 K/ps, under 0.3 GPa, and another, PET-MAD, annealed them. r²SCAN+rVV10 then relaxed each glass's atoms and volume at 0 K. The melts were cooled under a load, which was chosen to bring six trial glasses near their measured densities. So fast a quench leaves more disorder than a real glass has, and the composition may really crystallise or unmix. VASP then calculated the cells in r²SCAN+rVV10 at one k-point, without spin. A cell counts as relaxed if no force is over 0.15 eV/Å. A learned potential proposes how the ions follow a strain or a field, and directions in which it slides are pinned. That can leave one cell's modulus a fifth too high. The moduli are Voigt's averages, an upper bound. Neighbours are counted within 0.4 Å of the sum of their covalent radii but not across four-membered rings, and their means are over the atoms. The mean bond length averages each kind of bond's median. The formation energy is from the elements' crystals and molecules, whose runs had their own cutoff and k-meshes, with no correction. The electrons' responses are plain r²SCAN's. The spectrum is of independent electrons on a finer mesh, with the empty bands raised by HSE06's shift. Tauc's line is fitted where α is 100,000 to 400,000 per cm. The index is at 1550 nm, from that spectrum alone. The index leaves out the defects' absorption, below the Tauc gap or under 0.25 eV in r²SCAN. A nearly gapless cell's index can be a fifth from the others'.", "check_against_measurements": {"summary": "Against measurements on chalcogenide films and glasses, this method's mean error, and its root-mean-square error in a change, were: density 3% low and 4% (32 cases, and 1 with no value); Young's modulus 14% low and 20% (32 cases); index 7% high and 11% (18 cases); dielectric constant κ 4% high and 24% (8 cases, and 2 with no value); Tauc gap 22% low and 29% (27 cases). Over amorphous materials of all sorts, they were 1% high and 2% for 50 bond lengths, and 1% high and 13% for 53 coordination numbers. Between like materials the Tauc gap did no better than predicting no change. There were too few cases to judge dielectric constant κ. No formation energy or thermal conductivity was compared.", "properties": {"density": {"bar": "met", "least_change_taken_as_resolved": "10%"}, "Young's modulus": {"bar": "missed, with an error in a change of 20%, against a bar of 13% and 44% for predicting no change", "least_change_taken_as_resolved": "22%"}, "refractive index": {"bar": "missed, with an error in a change of 11%, against a bar of 3.5% and 22% for predicting no change", "least_change_taken_as_resolved": "13%"}, "mean bond length": {"bar": "missed, with an error in a change of 2.7% among films, against a bar of 2% and 22% for predicting no change", "least_change_taken_as_resolved": "4%"}, "mean coordination number": {"bar": "missed, with an error in a change of 13% (15% among films), against a bar of 10% and 69% for predicting no change", "least_change_taken_as_resolved": "17%"}}, "failed": {"Tauc gap, between like materials": "an error in a change of 29%, against a bar of 9% and 24% for predicting no change"}}, "remarks": ["Tauc's line is fitted to the cells' mean r²SCAN spectrum of independent electrons, raised by that much, where α is 100,000 to 400,000 cm⁻¹."], "caution": "Some of these results are doubtful; see the notes after them.", "density_g_per_cm3": {"mean": 4.287, "standard_error": 0.014, "cells": 6}, "youngs_modulus_gpa": {"mean": 65.914, "standard_error": 0.711, "cells": 6}, "refractive_index": {"mean": 3.807, "standard_error": 0.097, "cells": 4}, "static_dielectric_constant": {"mean": 16.827, "standard_error": 1.215, "cells": 2}, "tauc_gap_ev": {"mean": 0.746, "standard_error": 0.049, "cells": 4}, "mean_coordination": {"mean": 3.49, "standard_error": 0.016, "cells": 6}, "mean_bond_length_angstrom": {"mean": 2.403, "standard_error": 0.003, "cells": 6}, "formation_energy_ev_per_atom": {"mean": -0.19, "standard_error": 0.003, "cells": 6}, "reuss_lower_bound_on_youngs_modulus_gpa": 64.9, "neighbours": {"Ga": {"Ge": {"number": 0.979, "median_distance_angstrom": 2.448}, "S": {"number": 3.031, "median_distance_angstrom": 2.327}}, "Ge": {"Ga": {"number": 0.313, "median_distance_angstrom": 2.448}, "Ge": {"number": 2.767, "median_distance_angstrom": 2.491}, "S": {"number": 0.823, "median_distance_angstrom": 2.329}}, "S": {"Ga": {"number": 1.426, "median_distance_angstrom": 2.327}, "Ge": {"number": 1.211, "median_distance_angstrom": 2.329}}}, "spectrum": {"note": "Near and below the gap it includes the defect states that so fast a quench leaves.", "photon_energy_ev": [0.2, 0.7, 1.2, 1.7, 2.2, 2.7, 3.2, 3.7], "epsilon_2": [0.0, 2.75, 3.635, 6.148, 7.612, 9.659, 10.972, 11.625]}, "notes_on_the_results": {"remarks": ["Cell 2 gave no response to a field. Its ε∞ was very uneven or far too large, as a level in the gap can make it, and is left out.", "Cell 3 gave no response to a field. Its ε∞ was very uneven or far too large, as a level in the gap can make it, and is left out.", "Cell 1's response to a field is kept, but is doubtful. Its gap in r²SCAN is under 0.25 eV on the spectrum's finer mesh, and defect levels often inflate such a cell's ε∞, which here is 12.1.", "Where a cell's gap on that mesh is over 0.25 eV, ε∞ is 11.1.", "HSE06's highest filled and lowest empty levels at Γ, which may be a defect's, lie 0.71, 0.58, 0.70, 1.05 eV apart in the cells. It puts the six levels on each side of the gap 0.36 eV further apart, on average, than r²SCAN does.", "The cells' own indices are 3.724, 3.978, 3.956, 3.571, and those cells' mean density is 4.289 g/cm³.", "These cells' mean spectrum absorbs at the index's wavelength (α is about 20,000 cm⁻¹), so that figure is the real part."]}, "run_times": ["melt and quench on a learned NEP in LAMMPS, and an anneal on PET-MAD-S 1.6, 6 runs (100 atoms): 838 to 1,023 s each on 4 vCPUs (Intel Xeon).", "r²SCAN+rVV10 relaxation in VASP, 6 runs (100 atoms): 301 to 524 s each on 16 vCPUs (AMD EPYC, Intel Xeon).", "r²SCAN response to a field in VASP, 4 runs (100 atoms): 944 to 2,172 s each on 16 vCPUs (AMD EPYC, Intel Xeon).", "r²SCAN+rVV10 force constants in VASP, 4 runs (100 atoms): 378 to 482 s each on 16 vCPUs (AMD EPYC, Intel Xeon).", "r²SCAN+rVV10 elastic constants in VASP, 6 runs (100 atoms): 558 to 1,674 s each on 16 vCPUs (AMD EPYC, Intel Xeon).", "HSE06 levels in VASP, 4 runs (100 atoms): 117 to 284 s each on 16 vCPUs (AMD EPYC, Intel Xeon).", "r²SCAN optical spectrum in VASP, 4 runs (100 atoms): 330 to 769 s each on 16 vCPUs (AMD EPYC, Intel Xeon)."]}